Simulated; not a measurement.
{"formula": "C8H8Cu2N8", "space_group": "P2_1/c", "property": "spin–orbit splittings at the band edges", "method": {"name": "r²SCAN with spin–orbit coupling", "program": "dft", "known_error": "In our tests on 11 semiconductors with no atom heavier than tellurium, r²SCAN's split-off energies were typically 5% under the measured ones (in Carrier and Wei, arXiv:cond-mat/0403409), while its gaps are usually too narrow, and its spin splittings have had only one test against measurement (Sakano et al., arXiv:1205.3005)."}, "notes": ["The bands, and so the gap, were made self-consistent with spin–orbit coupling, with no atom moved.", "The crystal has an inversion, which with time reversal keeps every level twofold, so no band's spins are split.", "Coordinates of k are in the reciprocal axes of the conventional cell.", "The remaining notes are on the crystal's structure and ground state.", "The gap in r²SCAN+rVV10 is typically 20 to 30% too narrow, by our tests."], "values": {"r²SCAN_gap_without_the_coupling_eV": 2.79, "r²SCAN_gap_with_the_coupling_eV": 2.77, "valence_top_at": "near k = (0.21, 0.04, −0.58)", "conduction_bottom_at": "zone-boundary point k = (0.5, 0, 0)", "valence_spin_splitting_meV": 0, "valence_spin_splitting_coefficient_α_eV_Å": 0, "conduction_spin_splitting_meV": 0, "conduction_spin_splitting_coefficient_α_eV_Å": 0}, "structure": {"cell": {"a": 5.961, "b": 12.711, "c": 8.429, "beta": 118.93}, "sites": [["Cu", "4e", 0.038, 0.1526, 0.4962], ["C", "4e", 0.0302, 0.0286, 0.0878], ["C", "4e", 0.0597, 0.2461, 0.3364], ["C", "4e", 0.4382, 0.5622, 0.8049], ["C", "4e", 0.479, 0.1013, 0.2545], ["N", "4e", 0.0555, 0.2013, 0.7207], ["N", "4e", 0.2914, 0.5657, 0.1319], ["N", "4e", 0.304, 0.0234, 0.2118], ["N", "4e", 0.3176, 0.0388, 0.6004], ["H", "4e", 0.0227, 0.6115, 0.4368], ["H", "4e", 0.0694, 0.0083, 0.8468], ["H", "4e", 0.3504, 0.637, 0.8017], ["H", "4e", 0.4294, 0.1803, 0.202]], "relaxed_in": "r²SCAN+rVV10", "starting_structure": "a measured one from the Crystallography Open Database"}, "ground_state": {"method": "r²SCAN+rVV10", "program": "dft", "energy_above_hull_meV_per_atom": 247, "magnetic_order": "none"}, "notes_on_the_results": {"notes": ["Without the coupling, neither edge is a threefold level that lies clear of the other bands, so no split-off energy is given."]}, "run_times": {"this_property": ["r²SCAN single point, 2 runs (52 atoms): 8 s (24 k-points) and 11 s (90 k-points) on 16 vCPUs (AMD EPYC).", "r²SCAN single point with band energies, 2 runs (52 atoms, 24 k-points): 10 s (bands at 22 k-points) and 23 s (bands at 60 k-points) on 16 vCPUs (AMD EPYC).", "r²SCAN+SOC single point with band energies (52 atoms, 24 k-points, with a search for the band edges over many further k-points): 31 s on 16 vCPUs (AMD EPYC).", "Together these used 22 vCPU-minutes."]}}